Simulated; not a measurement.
{"formula": "Eu2GeMoO8", "space_group": "I-4", "property": "relaxed structure and formation energy", "method": {"name": "r²SCAN", "program": "dft", "known_error": "On oxides and halides in our tests, it missed measured formation enthalpies by 0.07 eV per atom and volumes by 1% on average. Its competing phases and elements may have used any of our builds. Put on one zero, their energies agreed within 0.13 meV per atom in nine of ten, but about one magnetic run in fifty ended in another state."}, "notes": ["A learned potential took the relaxation's first steps, and DFT finished it. No distortion of lower symmetry was looked for, except any that an order of spins or orbitals brings, so the crystal may be unstable against one.", "The hull is built from a list of measured and predicted phases of these elements, in the same method. Most of those were relaxed by a learned potential and then loosely by DFT, which in a few left the potential's cell as it was.", "In our tests the cohesive energies of 22 transition metals missed by 0.4 eV per atom on average, and a compound carries its elements' errors in proportion.", "A label such as Eu1 counts that element's sites, in the structure's order.", "Our list of phases has no other structure of this formula, so none was compared.", "r²SCAN puts Eu's filled 4f levels too high, which narrows the gap of a compound of divalent Eu or closes it, and its volume can be 5% too small. It also binds trivalent Eu too weakly, by about 0.6 eV for each Eu atom beyond its usual error, in our test against measurement.", "Beside the open 4f shell of trivalent Ce, Eu or Yb, the gap in r²SCAN usually opens at the 4f levels, and was 4 to 8 times too narrow in our tests on five oxides.", "r²SCAN can choose the wrong magnetic order, or give one to a crystal that really has none."], "caution": "Some of these results are doubtful; see the notes after them.", "structure": {"cell": {"a": 5.168, "c": 11.205}, "sites": [["Eu", "2a", 0, 0, 0], ["Eu", "2c", 0, 0.5, 0.25], ["Ge", "2b", 0, 0, 0.5], ["Mo", "2d", 0, 0.5, 0.75], ["O", "8g", 0.1516, 0.2474, 0.8322], ["O", "8g", 0.1621, 0.761, 0.4133]], "relaxed_in": "r²SCAN", "before_relaxation": {"source": "a guess, made by putting other elements into another crystal's structure, and relaxing or resizing it with learned potentials", "space_group": "I-4", "cell": {"a": 5.165, "c": 11.243}, "sites": [["Eu", "2a", 0, 0, 0], ["Eu", "2c", 0, 0.5, 0.25], ["Ge", "2b", 0, 0, 0.5], ["Mo", "2d", 0, 0.5, 0.75], ["O", "8g", 0.1523, 0.2488, 0.8325], ["O", "8g", 0.1624, 0.7603, 0.4136]]}}, "values": {"formation_energy_eV_per_atom": -2.597, "energy_above_hull_meV_per_atom": 0, "cohesive_energy_eV_per_atom": 5.65, "band_gap_eV": 0.4, "gap_is_direct": false, "least_direct_gap_eV": 0.43, "density_g_per_cm3": 6.66, "volume_Å3_per_atom": 12.47, "magnetic_order": "ferromagnetic", "kind_of_order_is_decided_in_this_method": true, "net_moment_μB_per_formula_unit": 12.0, "dimensions_of_bonding": 3, "is_polar": false, "nearest_neighbours_Å": {"Ge–O": 1.78, "Mo–O": 1.78, "Eu–O": 2.39}, "neighbours": {"Eu1": "8 O (4 at 2.40 and 4 at 2.41 Å) [EuO₈ triangular dodecahedron]", "Eu2": "8 O (4 at 2.39 and 4 at 2.42 Å) [EuO₈ triangular dodecahedron]", "Ge": "4 O at 1.78 Å [GeO₄ tetrahedron, angles 107 to 114°]", "Mo": "4 O at 1.78 Å [MoO₄ tetrahedron, angles 106 to 118°]", "O1": "1 Mo at 1.78 Å and 2 Eu at 2.39 and 2.40 Å", "O2": "1 Ge at 1.78 Å and 2 Eu at 2.41 and 2.42 Å"}, "shortest_distances_of_other_pairs_Å": {"Eu–Ge": 3.65, "Eu–Mo": 3.65, "Eu–Eu": 3.81, "Ge–Mo": 3.81}, "lowest_mixture_of_other_formulas": [{"formula": "Eu2MoO6", "space_group": "C2/c", "share_of_atoms": 0.75, "formation_energy_eV_per_atom": -2.833, "structure_is_from": "Alexandria"}, {"formula": "GeO2", "space_group": "P4_2/mnm", "share_of_atoms": 0.25, "formation_energy_eV_per_atom": -1.818, "structure_is_from": "the Materials Project"}], "energy_above_that_mixture_meV_per_atom": -18}, "notes_on_the_results": {"notes": ["Through its 8 O, each Eu shares edges with 4 Eu, and corners with 4 Ge and 4 Mo. Through its 4 O, Ge shares corners with 8 Eu. Through its 4 O, Mo shares corners with 8 Eu.", "The formation energy is relative to distorted bcc Eu (antiferromagnetic in r²SCAN), diamond Ge, bcc Mo and O₂ molecules.", "The relaxed crystal is itself among the listed phases, one built by analogy with a form of Gd₂GeMoO₈.", "Its Eu has a moment of about 6 μB, which marks it as trivalent, or nearly so. The real trivalent ion has no moment in its ground state, since its orbital moment, which is left out here, cancels its spin. r²SCAN also puts its one empty majority-spin 4f level at or just above the Fermi level, which closes any real gap or makes it far too narrow.", "The band gap is indirect, from the zone-boundary point k = (0, 0, 1) to Γ. Both edges of the gap belong to the majority spin. The least direct gap within one spin lies at the zone-boundary point k = (0, 0, 1). Here k is in the reciprocal axes of the conventional cell."]}, "run_times": {"relaxation_and_ground_state": ["The learned potential PET-OMat, first guess at the structure, which DFT may not use (12 atoms): 7 s on 4 vCPUs (AMD EPYC).", "r²SCAN single point, 7 runs (12 atoms, spin-polarised): from 11 s (75 k-points, light settings) to 43 s (256 k-points) on 4 vCPUs, summing to 2.9 min.", "r²SCAN single point, 7 runs (spin-polarised): from 23 s (24 atoms, 64 k-points, light settings) to 56 s (48 atoms, 64 k-points) on 16 vCPUs, summing to 4.1 min.", "r²SCAN relaxation (12 atoms, 128 k-points, spin-polarised, 6 steps): 18 s on 16 vCPUs (Intel Xeon).", "r²SCAN single point with band energies (12 atoms, 256 k-points, bands at 143 k-points, spin-polarised): 14 s on 16 vCPUs (AMD EPYC).", "r²SCAN single point with band energies (12 atoms, 256 k-points, bands at 7 k-points, spin-polarised): 31 s on 4 vCPUs (Intel Xeon).", "Together these used 88 vCPU-minutes."]}}